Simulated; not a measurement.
{"formula": "Ag2Mg3F8", "space_group": "C2/m", "property": "electric field gradients and quadrupole couplings", "method": {"name": "r²SCAN", "program": "dft", "known_error": "In our tests on 74 crystals, 83 quadrupole couplings of various elements lay typically 10% from the measured ones, and within 25% four times in five, though small ones can be far off."}, "notes": ["The gradients are for atoms at rest. Vzz is the tensor's principal value of largest size. A coupling is the size of eQVzz/h, for the isotope's tabulated quadrupole moment Q (Stone, IAEA, INDC(NDS)-0833, 2021). A site's number counts its element's sites in the structure's order.", "The remaining notes are on the crystal's structure and ground state.", "r²SCAN puts Cu's and Ag's filled d levels too high, so such a compound's gap is typically 1 to 2 eV too narrow, and can close."], "caution": "The crystal's structure or ground state is in some doubt; see the notes after the results.", "values": {"sites": {"Ag": {"Vzz_1e21_V_per_m2": -3.74, "asymmetry": 0.43}, "Mg1": {"Vzz_1e21_V_per_m2": 1.27, "asymmetry": 0.61, "Vzz_axis": "at 77° to its shortest bond (to F)", "isotope": "25Mg", "quadrupole_coupling_size_MHz": 6.09, "highest_NQR_line_MHz": 1.72}, "Mg2": {"Vzz_1e21_V_per_m2": 0.87, "asymmetry": 0.06, "Vzz_axis": "at 49° to its shortest bond (to F)", "isotope": "25Mg", "quadrupole_coupling_size_MHz": 4.2, "highest_NQR_line_MHz": 1.26}, "F1": {"Vzz_1e21_V_per_m2": -2.13, "asymmetry": 0.13}, "F2": {"Vzz_1e21_V_per_m2": -4.09, "asymmetry": 0.21}, "F3": {"Vzz_1e21_V_per_m2": -2.06, "asymmetry": 0.52}}}, "structure": {"cell": {"a": 11.486, "b": 6.135, "c": 5.23, "beta": 71.46}, "sites": [["Ag", "4i", 0.2755, 0, 1.1605], ["Mg", "2a", 0, 0, 0], ["Mg", "4h", 0, 0.2594, 0.5], ["F", "4i", 0.0916, 0, 0.6008], ["F", "4i", 0.3984, 0, 0.4462], ["F", "8j", 0.0969, 0.2212, 0.1163]], "relaxed_in": "r²SCAN", "starting_structure": "a calculated one from the Alexandria database"}, "ground_state": {"method": "r²SCAN", "program": "dft", "energy_above_hull_meV_per_atom": 64, "magnetic_order": "none"}, "notes_on_the_results": {"notes": ["The remaining notes are on the crystal's structure and ground state.", "The crystal's relaxation moved far from the starting structure."]}, "run_times": {"this_property": ["r²SCAN single point with electric field gradients (13 atoms, 216 k-points): 15 s on 4 vCPUs (AMD EPYC)."]}}